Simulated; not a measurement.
{"formula": "Sr6Ge2NS", "space_group": "P2_1/c", "property": "relaxed structure and formation energy", "method": {"name": "r²SCAN+rVV10", "program": "dft", "known_error": "On compounds with a large volume per atom in our tests, it missed measured formation enthalpies by 0.06 eV per atom and volumes by 1.7% on average. Its competing phases and elements may have used any of our builds. Put on one zero, their energies agreed within 0.13 meV per atom in nine of ten, but about one magnetic run in fifty ended in another state."}, "notes": ["A learned potential took the relaxation's first steps, and DFT finished it. No distortion of lower symmetry was looked for, except any that an order of spins or orbitals brings, so the crystal may be unstable against one.", "The hull is built from a list of measured and predicted phases of these elements, in the same method. Most of those were relaxed by a learned potential and then loosely by DFT, which in a few left the potential's cell as it was.", "The states at the Fermi level are averaged over about 0.1 eV.", "A label such as Sr1 counts that element's sites, in the structure's order.", "Our list of phases has no other structure of this formula, so none was compared."], "caution": "Some of these results are doubtful; see the notes after them.", "structure": {"cell": {"a": 7.32, "b": 7.695, "c": 12.914, "beta": 124.53}, "sites": [["Sr", "4e", 0.1302, 0.2127, 0.4522], ["Sr", "4e", 0.2438, 0.6819, 0.4537], ["Sr", "4e", 0.3255, 0.0304, 0.2344], ["Ge", "4e", 0.2322, 0.0623, 0.7491], ["N", "2a", 0, 0, 0], ["S", "2d", 0.5, 0, 0.5]], "relaxed_in": "r²SCAN+rVV10", "before_relaxation": {"source": "a calculated one from the Alexandria database", "space_group": "P2_1/c", "cell": {"a": 7.414, "b": 7.773, "c": 13.011, "beta": 124.66}, "sites": [["Sr", "4e", 0.1312, 0.2143, 0.4506], ["Sr", "4e", 0.2395, 0.6843, 0.4518], ["Sr", "4e", 0.3284, 0.0309, 0.2344], ["Ge", "4e", 0.2303, 0.0629, 0.7487], ["N", "2a", 0, 0, 0], ["S", "2d", 0.5, 0, 0.5]]}}, "values": {"formation_energy_eV_per_atom": -1.014, "energy_above_hull_meV_per_atom": 53, "cohesive_energy_eV_per_atom": 3.78, "band_gap_eV": 0.0, "states_at_fermi_level_per_eV_per_atom": 0.57, "unenhanced_sommerfeld_coefficient_mJ_per_K2_per_mol_of_atoms": 1.34, "density_g_per_cm3": 3.97, "volume_Å3_per_atom": 29.96, "magnetic_order": "ferromagnetic", "kind_of_order_is_decided_in_this_method": false, "net_moment_μB_per_formula_unit": 1.0, "dimensions_of_bonding": 3, "is_polar": false, "nearest_neighbours_Å": {"Sr–N": 2.59, "Sr–S": 2.91, "Sr–Ge": 3.2}, "neighbours": {"Sr1": "1 N at 2.62 Å, 1 S at 2.91 Å, 3 Ge (1 at 3.23, 1 at 3.56 and 1 at 3.65 Å) and 4 Sr at 3.65 to 3.71 Å", "Sr2": "1 N at 2.59 Å, 1 S at 2.93 Å, 3 Ge (1 at 3.20, 1 at 3.54 and 1 at 3.69 Å) and 4 Sr (1 at 3.63, 1 at 3.66 and 2 at 3.70 Å)", "Sr3": "1 N at 2.59 Å, 1 S at 2.91 Å and 2 Ge at 3.20 and 3.24 Å [SrNSGe₂, with angles of 89 to 150°]", "Ge": "8 Sr at 3.20 to 3.69 Å [1 more Sr at 4.27 Å]", "N": "6 Sr (4 at 2.59 and 2 at 2.62 Å) [NSr₆ octahedron]", "S": "6 Sr (4 at 2.91 and 2 at 2.93 Å) [SSr₆ octahedron]"}, "lowest_mixture_of_other_formulas": [{"formula": "Sr2Ge", "space_group": "Pnma", "share_of_atoms": 0.48, "formation_energy_eV_per_atom": -0.665, "structure_is_from": "the Materials Project"}, {"formula": "SrS", "space_group": "Fm-3m", "share_of_atoms": 0.2, "formation_energy_eV_per_atom": -2.489, "structure_is_from": "the Materials Project"}, {"formula": "Sr2N", "space_group": "R-3m", "share_of_atoms": 0.18, "formation_energy_eV_per_atom": -0.724, "structure_is_from": "the Materials Project"}, {"formula": "Sr3Ge2N2", "space_group": "P2_1/m", "share_of_atoms": 0.14, "formation_energy_eV_per_atom": -0.855, "structure_is_from": "the Materials Project"}], "energy_above_that_mixture_meV_per_atom": 53}, "notes_on_the_results": {"notes": ["The formation energy is relative to fcc Sr (ferromagnetic in r²SCAN+rVV10, unlike the real metal; the moments lower that metal by about 8 meV per Sr atom), diamond Ge, N₂ molecules and orthorhombic S₈.", "The magnetic order is undecided, since the lowest states are too close to rank with confidence. DFT often gives a metal weak moments that the real one lacks, so this one's may not be real."]}, "run_times": {"relaxation_and_ground_state": ["The learned potential PET-MAD, first guess at the structure, which DFT may not use (20 atoms): 13 s on 4 vCPUs (AMD EPYC).", "r²SCAN+rVV10 single point, 20 runs: from 10 s (20 atoms, 72 k-points, light settings) to 88 s (40 atoms, 45 k-points, spin-polarised, light settings) on 16 vCPUs, summing to 13 min.", "r²SCAN+rVV10 relaxation, 2 runs (20 atoms, spin-polarised): 41 s (72 k-points, 5 steps) and 96 s (150 k-points, 4 steps) on 16 vCPUs (AMD EPYC).", "r²SCAN+rVV10 single point with band energies, 4 runs (20 atoms, 150 k-points, spin-polarised): from 40 s (bands at 15 k-points) to 58 s (bands at 140 k-points) on 16 vCPUs (AMD EPYC), summing to 3.0 min.", "Together these used 5.0 vCPU-hours."]}}